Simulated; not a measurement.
{"formula": "NaTmS2", "space_group": "R-3m", "property": "surface energy and band edges", "of": {"face": "(1 0 -1 4)", "termination": "S, with NaTm at 0.09 Å beneath it as cut"}, "method": {"name": "r²SCAN on a slab, with HSE06 for the band edges that are marked so", "program": "our DFT code", "known_error": "In our tests on ten faces, ionisation energies were on average 0.4 eV off in HSE06 and 0.8 in r²SCAN, and up to 1.1 and 1.7 too low (MgO), and seven faces' affinities 0.3 and 0.4 eV off on average, and up to 0.9 and 1.2; the surface energy is untested."}, "notes": ["The cut breaks 6.4 Na–S (2.90 Å) and 6.4 Tm–S (2.70 Å) bonds per nm², for the two new faces together.", "The band edges leave out the 4f levels of Tm, which may really lie in the gap and set the ionisation energy or the affinity.", "The slab is bare and stoichiometric. A learned potential (PET-OMat) chose its cut and starting positions, from which r²SCAN relaxed it, with its middle held. A reconstruction may have been missed.", "The remaining notes are on the crystal's structure and ground state.", "Tm is calculated as trivalent, with its 4f electrons held in the core, so their moment and levels are left out. Its PAW file is pslibrary's, regenerated with an added f projector that was set by agreement with VASP.", "Tm's empty 4f level may really lie below the conduction band, and narrow the gap.", "The gap in r²SCAN is usually too narrow, unless a real 4f level lies inside it."], "caution": "The crystal's structure or ground state is in some doubt; see the notes after the results.", "structure": {"cell": {"a": 3.912, "c": 19.817}, "sites": [["Na", "3a", 0, 0, 0], ["Tm", "3b", 0, 0, 0.5], ["S", "6c", 0, 0, 0.2418]], "relaxed_in": "r²SCAN", "starting_structure": "a measured one from the Crystallography Open Database", "slab": {"atoms": 32, "thickness_A": 22.4, "surface_cell": {"a": 3.91, "b": 8.0, "gamma": 90.0}}}, "values": {"surface_energy_J_per_m2": 0.53, "ionisation_energy_eV": 5.5, "electron_affinity_eV": 2.76, "ionisation_energy_hse06_eV": 5.84, "electron_affinity_hse06_eV": 2.56, "gap_at_face_eV": 2.74, "tensile_surface_stress_averaged_over_directions_N_per_m": 0.8, "outer_atoms_move_out_from_slab_middle_A": {"S": 0.04}}, "ground_state": {"method": "r²SCAN", "program": "our DFT code", "energy_above_hull_meV_per_atom": 0, "magnetic_order_without_4f_moments": "none"}, "notes_on_the_results": {"notes": ["The remaining notes are on the crystal's structure and ground state.", "Learned potentials relaxed some other structures of this formula and put them higher, and DFT didn't calculate them, so one may still be lower."]}, "run_times": {"this_property": ["The learned potential PET-OMat, first guess at the structure, which DFT may not use (4 atoms): 15 s on 4 vCPUs (AMD EPYC).", "The learned potential PET-OMat, screening and relaxations of candidate slabs, 3 runs (at most 128 atoms): from 31 s (1 face) to 2.8 min (13 faces) on 16 vCPUs, summing to 3.8 min.", "Our DFT code, r²SCAN relaxation in a fixed cell, 6 runs (cell with vacuum): from 7 s (24 atoms, 15 k-points, 2 steps) to 62 s (40 atoms, 9 k-points, 4 steps) on 16 vCPUs, summing to 2.5 min.", "Our DFT code, r²SCAN single point, 8 runs: from 7 s (4 atoms, 162 k-points) to 26 s (24 atoms, 18 k-points, cell with vacuum) on 4 vCPUs (Intel Xeon), summing to 2.1 min.", "Our DFT code, r²SCAN single point, 4 runs (cell with vacuum): from 9 s (32 atoms, 18 k-points) to 39 s (56 atoms, 9 k-points) on 16 vCPUs, summing to 96 s.", "Our DFT code, r²SCAN single point with band energies, 3 runs (cell with vacuum): from 22 s (24 atoms, 18 k-points, bands at 26 k-points) to 41 s (32 atoms, 18 k-points, bands at 26 k-points) on 16 vCPUs, summing to 97 s.", "Our DFT code, r²SCAN single point with band energies (4 atoms, 108 k-points, bands at 1 k-point): 4 s on 4 vCPUs (Intel Xeon).", "Our DFT code, HSE06 single point with band energies (4 atoms, 108 k-points, bands at 1 k-point): 34 s on 16 vCPUs (AMD EPYC).", "Our DFT code, HSE06 single point, 3 runs (cell with vacuum): from 3.4 min (16 atoms, 8 k-points) to 15 min (40 atoms, 4 k-points) on 16 vCPUs (Intel Xeon), summing to 25 min.", "Together these used 9.4 vCPU-hours.", "These runs were for 3 cuts of its faces together."]}}